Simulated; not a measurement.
{"formula": "CoTaTe3", "space_group": "P2_1/m", "property": "electric field gradients and quadrupole couplings", "method": {"name": "r²SCAN+rVV10", "program": "dft", "known_error": "In our tests on 74 crystals, none a known magnet or with a U, 83 quadrupole couplings lay typically 10% from the measured ones, but small ones can be far off, and in four salts with nearly degenerate d orbitals Fe's Mössbauer splittings were mostly 1.6 to 3 times too large."}, "notes": ["The gradients are for atoms at rest. Vzz is the tensor's principal value of largest size. A coupling is the size of eQVzz/h, for the isotope's tabulated quadrupole moment Q (Stone, IAEA, INDC(NDS)-0833, 2021). A site's number counts its element's sites in the structure's order.", "Spin–orbit coupling is left out, which can move the gradients at and beside Ta and Te. In our tests it moved some heavy elements' by next to nothing, and Bi's in Bi₂Se₃ by over half.", "The gradients are those of the magnetic state, whose order, uneven filling of the orbitals or slight distortion can give a site a gradient or an asymmetry that the structure's symmetry forbids. Where it makes a site's atoms differ, the largest is given. An NQR line leaves out the hyperfine field of that order, which would split it.", "The remaining notes are on the crystal's structure and ground state.", "r²SCAN+rVV10 can give a metal moments that are too large, or that the real one lacks, and can choose the wrong order."], "caution": "Some of these results are doubtful; see the notes after them.", "values": {"sites": {"Co": {"Vzz_1e21_V_per_m2": 2.07, "asymmetry": 0.55, "Vzz_axis": "along a", "isotope": "59Co", "quadrupole_coupling_size_MHz": 21.0, "highest_NQR_line_MHz": 4.36}, "Ta": {"Vzz_1e21_V_per_m2": -8.09, "asymmetry": 0.76, "isotope": "181Ta", "quadrupole_coupling_size_MHz": 620, "highest_NQR_line_MHz": 125}, "Te1": {"Vzz_1e21_V_per_m2": -17.3, "asymmetry": 0.64}, "Te2": {"Vzz_1e21_V_per_m2": -13.6, "asymmetry": 0.84}, "Te3": {"Vzz_1e21_V_per_m2": 17.0, "asymmetry": 0.85}}}, "structure": {"cell": {"a": 7.5, "b": 3.631, "c": 10.287, "beta": 112.66}, "sites": [["Co", "2e", 0.0198, 0.25, 0.4124], ["Ta", "2e", 0.9709, 0.25, 0.7971], ["Te", "2e", 0.2389, 0.25, 0.6771], ["Te", "2e", 0.3114, 0.25, 0.3419], ["Te", "2e", 0.785, 0.25, -0.0005]], "relaxed_in": "r²SCAN+rVV10", "starting_structure": "a calculated one, made by putting other elements into a structure from the Materials Project or the Crystallography Open Database and relaxing it with the learned potential PET-OMat"}, "ground_state": {"method": "r²SCAN+rVV10", "program": "dft", "energy_above_hull_meV_per_atom": 44, "magnetic_order": "antiferromagnetic", "kind_of_order_is_decided_in_this_method": false}, "notes_on_the_results": {"notes": ["At Co, a coarser mesh of k-points changes the gradient by 17%.", "By Löwdin's projections, Co's d orbitals hold 7.83 electrons, and dxy + dx²−y² − (dxz + dyz)/2 − dz² is +0.06, with z along the axis of Vzz. These counts move charge from anions to cations, so they compare only between sites with like neighbours, and to about 0.03 electron. A positive imbalance makes Vzz more positive, but uneven p orbitals, which aren't counted, often outweigh it.", "At Ta, Te1, Te2 and Te3, a coarser mesh of k-points may change the gradient by up to a quarter, or by 0.04 × 10²¹ V/m² where it is small.", "Where the asymmetry is near 1, Vzz's sign and axis say little.", "The remaining notes are on the crystal's structure and ground state.", "The magnetic order is undecided, since the lowest states are too close to rank with confidence."]}, "run_times": {"this_property": ["r²SCAN+rVV10 single point with electric field gradients, 2 runs (20 atoms, spin-polarised): 77 s (168 k-points) and 3.0 min (400 k-points) on 16 vCPUs (AMD EPYC).", "r²SCAN+rVV10 single point (20 atoms, 168 k-points, spin-polarised): 86 s on 16 vCPUs (AMD EPYC).", "Together these used 91 vCPU-minutes."]}}